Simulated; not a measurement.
{"formula": "Ti4Ta2Si3C3", "space_group": "C2/c", "property": "relaxed structure and formation energy", "method": {"name": "r²SCAN", "program": "dft", "known_error": "On alloys and other crystals with few anions or none in our tests, it missed measured formation enthalpies by 0.05 eV per atom and volumes by 1.5% on average. Its competing phases and elements may have used any of our builds. Put on one zero, their energies agreed within 0.13 meV per atom in nine of ten, but about one magnetic run in fifty ended in another state."}, "notes": ["A learned potential took the relaxation's first steps, and DFT finished it. No distortion of lower symmetry was looked for, except any that an order of spins or orbitals brings, so the crystal may be unstable against one.", "The values with spin–orbit coupling rest on a further run, with no atom moved. All the others leave it out.", "The hull is built from a list of measured and predicted phases of these elements, in the same method. Most of those were relaxed by a learned potential and then loosely by DFT, which in a few left the potential's cell as it was.", "In our tests the cohesive energies of 22 transition metals missed by 0.4 eV per atom on average, and a compound carries its elements' errors in proportion.", "The states at the Fermi level are averaged over about 0.1 eV.", "A label such as Ti1 counts that element's sites, in the structure's order.", "The formation energy is relative to ω-Ti (lower in r²SCAN than its usual form), bcc Ta, diamond Si and graphite.", "Our list of phases has no other structure of this formula, so none was compared."], "values": {"formation_energy_eV_per_atom": -0.795, "energy_above_hull_meV_per_atom": 42, "cohesive_energy_eV_per_atom": 6.75, "band_gap_eV": 0.0, "states_at_fermi_level_per_eV_per_atom": 0.35, "unenhanced_sommerfeld_coefficient_mJ_per_K2_per_mol_of_atoms": 0.83, "density_g_per_cm3": 7.14, "volume_Å3_per_atom": 13.05, "magnetic_order": "none", "formation_energy_with_spin_orbit_eV_per_atom": -0.794, "band_gap_with_spin_orbit_eV": 0.0, "states_at_fermi_level_with_spin_orbit_per_eV_per_atom": 0.35, "dimensions_of_bonding": 3, "is_polar": false, "nearest_neighbours_Å": {"Ti–C": 2.12, "Ta–C": 2.15, "Ti–Si": 2.65}, "neighbours": {"Ti1 and Ti2": "3 C at 2.12 to 2.14 Å, 3 Si at 2.65 to 2.66 Å, 5 Ti at 2.95 to 3.08 Å and 4 Ta at 3.00 to 3.08 Å", "Ta": "3 C (1 at 2.15 and 2 at 2.16 Å), 3 Si (1 at 2.70 and 2 at 2.71 Å), 8 Ti (2 at 3.00, 4 at 3.06 and 2 at 3.08 Å) and 1 Ta at 3.04 Å", "Si1 and Si2": "4 Ti at 2.65 to 2.66 Å and 2 Ta at 2.70 to 2.71 Å", "C1 and C2": "4 Ti at 2.12 to 2.14 Å and 2 Ta at 2.15 to 2.16 Å [CTi₄Ta₂ octahedron]"}, "shortest_distances_of_other_pairs_Å": {"Si–Si": 2.99}, "lowest_mixture_of_other_formulas": [{"formula": "Ti2TaC3", "space_group": "Pnma", "share_of_atoms": 0.5, "formation_energy_eV_per_atom": -0.95, "structure_is_from": "Alexandria"}, {"formula": "TiSi", "space_group": "Pnma", "share_of_atoms": 0.333, "formation_energy_eV_per_atom": -0.796, "structure_is_from": "the Materials Project"}, {"formula": "Ta5Si3", "space_group": "I4/mcm", "share_of_atoms": 0.095, "formation_energy_eV_per_atom": -0.669, "structure_is_from": "the Materials Project"}, {"formula": "TaSi2", "space_group": "P6_422", "share_of_atoms": 0.071, "formation_energy_eV_per_atom": -0.46, "structure_is_from": "the Materials Project"}], "energy_above_that_mixture_meV_per_atom": 42}, "structure": {"cell": {"a": 9.211, "b": 5.319, "c": 13.15, "beta": 103.53}, "sites": [["Ti", "8f", 0.1142, 0.082, 0.0926], ["Ti", "8f", 0.2184, 0.0841, 0.4074], ["Ta", "8f", 0.0519, 0.4159, 0.9037], ["Si", "4e", 0, 0.9336, 0.25], ["Si", "8f", 0.1751, 0.4084, 0.2499], ["C", "4c", 0.25, 0.25, 0], ["C", "8f", 0.0835, 0.2496, 0.5]], "relaxed_in": "r²SCAN", "before_relaxation": {"source": "a calculated one from the Open Quantum Materials Database", "space_group": "C2/c", "cell": {"a": 9.227, "b": 5.332, "c": 13.208, "beta": 103.49}, "sites": [["Ti", "8f", 0.1142, 0.0816, 0.0926], ["Ti", "8f", 0.2183, 0.0841, 0.4074], ["Ta", "8f", 0.0521, 0.4158, 0.9039], ["Si", "4e", 0, 0.9348, 0.25], ["Si", "8f", 0.1755, 0.4068, 0.2498], ["C", "4c", 0.25, 0.25, 0], ["C", "8f", 0.0832, 0.2502, 0.5]]}}, "notes_on_the_results": {"notes": ["Through its 3 C, each Ti shares edges with 2 Ti and 1 Ta, and corners with 5 Ti (Ti–C–Ti 92 to 180°) and 4 Ta. Through its 3 C, Ta shares edges with 2 Ti and 1 Ta, and corners with 8 Ti and 1 Ta (Ta–C–Ta 180°). That count leaves out Si.", "No lower state came from starting with parallel or opposed spins."]}, "run_times": {"relaxation_and_ground_state": ["The learned potential PET-MAD, first guess at the structure, which DFT may not use (24 atoms): 11 s on 4 vCPUs (AMD EPYC).", "r²SCAN single point, 13 runs: from 8 s (24 atoms, 120 k-points, light settings) to 40 s (48 atoms, 60 k-points, spin-polarised, light settings) on 16 vCPUs (AMD EPYC), summing to 4.5 min.", "r²SCAN relaxation, 2 runs (24 atoms): 19 s (144 k-points, 5 steps) and 31 s (288 k-points, 4 steps) on 16 vCPUs (AMD EPYC).", "r²SCAN single point with band energies (24 atoms, 160 k-points, bands at 234 k-points): 33 s on 16 vCPUs (AMD EPYC).", "r²SCAN single point with density of states (24 atoms, 72 k-points, 576-point k-mesh for the density of states): 21 s on 16 vCPUs (AMD EPYC).", "r²SCAN+SOC single point with density of states (24 atoms, 72 k-points, 576-point k-mesh for the density of states): 95 s on 16 vCPUs (AMD EPYC).", "Together these used 2.1 vCPU-hours."]}}